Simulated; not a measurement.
{"formula": "Rb4Mg3H10", "space_group": "Cmce", "property": "Seebeck coefficient against doping and temperature", "of": {"carriers": "electrons"}, "method": {"name": "Boltzmann equation at a constant relaxation time, on r²SCAN's bands with spin–orbit coupling", "program": "The DFT code and BoltzTraP2 26.3.1", "known_error": "In our only tests with gaps over 1 eV in r²SCAN, on three oxides and TiCoSb, whose gaps reach 2.2 eV, it fell short of all 14 measured coefficients, typically by a third. Our checks add no k-points between the lines that a note describes, so a value can occasionally be off by several times what they show, above all where many bands cross near an edge, as in a supercell."}, "notes": ["Each mass is that of one parabolic band with as many electrons and the same conductivity or Seebeck coefficient.", "The values without an axis are for grains of all orientations side by side.", "While one sign of carrier conducts, the coefficient depends on how the relaxation time changes with energy, and not on its length. The second set of values has scattering in proportion to the density of states, which in doped crystals missed measurements by more, nearly always falling short, and sometimes had the wrong sign.", "Doping only moves the Fermi level in the static crystal's bands, which is crude at 10²¹ per cm³. Phonon drag and polarons are left out, and whether the crystal can be so doped or so heated isn't calculated.", "The remaining notes are on the crystal's structure and ground state.", "The gap in r²SCAN is typically 20 to 30% too narrow, by our tests."], "values": {"net_doping_per_cm3": [1e+18, 1e+19, 1e+20, 1e+21], "seebeck_coefficient_microvolt_per_K": {"300 K": [-479, -284, -118, -40], "600 K": [-588, -391, -209, -75], "900 K": [-655, -457, -266, -105]}, "seebeck_coefficient_with_scattering_by_density_of_states_microvolt_per_K": {"300 K": [-429, -235, -72, -14], "600 K": [-514, -317, -132, -19], "900 K": [-570, -373, -182, -35]}, "seebeck_coefficient_by_axis_microvolt_per_K": {"a": {"300 K": [-480, -286, -121, -50], "600 K": [-599, -402, -222, -84], "900 K": [-667, -470, -278, -108]}, "b": {"300 K": [-479, -284, -119, -33], "600 K": [-590, -393, -211, -71], "900 K": [-656, -458, -267, -105]}, "c": {"300 K": [-477, -282, -113, -32], "600 K": [-573, -376, -191, -64], "900 K": [-636, -439, -248, -99]}}, "conductivity_over_relaxation_time_1e18_per_ohm_m_s": {"300 K": [0.049, 0.49, 4.7, 37], "600 K": [0.045, 0.45, 4.3, 33], "900 K": [0.039, 0.39, 3.8, 30]}, "conductivity_over_relaxation_time_by_axis_1e18_per_ohm_m_s": {"a": {"300 K": [0.049, 0.49, 4.7, 46], "600 K": [0.047, 0.47, 4.6, 42], "900 K": [0.044, 0.44, 4.3, 37]}, "b": {"300 K": [0.049, 0.49, 4.7, 39], "600 K": [0.046, 0.46, 4.4, 35], "900 K": [0.041, 0.4, 3.9, 31]}, "c": {"300 K": [0.049, 0.48, 4.6, 26], "600 K": [0.042, 0.42, 3.9, 24], "900 K": [0.034, 0.34, 3.2, 21]}}, "fermi_level_above_the_conduction_band_bottom_eV": {"300 K": [-0.08, -0.02, 0.08, 0.28], "600 K": [-0.22, -0.1, 0.04, 0.27], "900 K": [-0.39, -0.21, -0.02, 0.24]}, "conductivity_mass_in_electron_masses": {"300 K": [0.58, 0.58, 0.6, 0.76], "600 K": [0.63, 0.63, 0.65, 0.84], "900 K": [0.71, 0.72, 0.74, 0.95]}, "seebeck_mass_in_electron_masses": {"300 K": [0.89, 0.9, 0.95, 1.3], "600 K": [1.0, 1.0, 1.1, 1.3], "900 K": [1.2, 1.2, 1.2, 1.3]}, "highest_power_factor_over_relaxation_time_1e10_W_per_m_K2_s": {"300 K": 9.4, "600 K": 25, "900 K": 38}, "doping_at_that_power_factor_per_cm3": {"300 K": 5e+20, "600 K": 4e+20, "900 K": 5e+20}, "seebeck_coefficient_at_that_power_factor_microvolt_per_K": {"300 K": -67, "600 K": -121, "900 K": -155}, "with_a_coefficient_of_at_least_100_microvolt_per_K": {"highest_power_factor_over_relaxation_time_1e10_W_per_m_K2_s": {"300 K": 6.6}, "doping_at_that_power_factor_per_cm3": {"300 K": 1e+20}, "seebeck_coefficient_at_that_power_factor_microvolt_per_K": {"300 K": -101}}, "gap_of_these_bands_eV": 3.97}, "structure": {"cell": {"a": 6.004, "b": 14.091, "c": 13.393}, "sites": [["Rb", "8f", 0, 0.04, 0.3611], ["Rb", "8f", 0, 0.243, 0.1042], ["Mg", "4a", 0, 0, 0], ["Mg", "8f", 0, 0.1239, 0.844], ["H", "8e", 0.25, 0.3856, 0.25], ["H", "8f", 0, 0.0252, 0.1447], ["H", "8f", 0, 0.2426, 0.3554], ["H", "16g", 0.2135, 0.0988, 0.9616]], "relaxed_in": "r²SCAN", "starting_structure": "a calculated one from the Materials Project"}, "ground_state": {"method": "r²SCAN", "program": "dft", "energy_above_hull_meV_per_atom": 0, "magnetic_order": "none"}, "notes_on_the_results": {"notes": ["The bands have a gap of 3.97 eV, against a gap of 3.97 eV without spin–orbit coupling.", "The sums count the calculated bands' states within 1.2 eV of the band edges, with BoltzTraP2's limit on the Fermi function's argument (fd._FD_XMAX) set to 60. For the second set, our script finds the mean squared velocity at each energy in bins of 0.005 meV, on up to eight randomly shifted k-meshes.", "BoltzTraP2 interpolated the bands from 567 k-points that symmetry leaves distinct, and misses further points near the edges by about 1 meV. The crystal's lattice planes lie up to 13.4 Å apart, so each k-point near a band edge was put on a line of 16 across the zone, at right angles to those planes. As a check, the sums were repeated with lines of half as many, and with a Fourier series that is smoother from one line to the next, each time with other random shifts. That changes the given tables of Seebeck coefficients and conductivities by 3% or less, with a coefficient's size taken as at least 86 μV/K and at most 500.", "The highest power factor is sought among the dopings of 10¹⁷ to 10²¹ per cm³ that give the coefficient the carriers' own sign, and leave the Fermi level within 0.5 eV of the gap. At 300 K its coefficient is under 100 μV/K in size, so the carriers' own conduction of heat would leave a poor thermoelectric."]}, "run_times": {"this_property": ["r²SCAN+SOC single point with band energies, 3 runs (34 atoms, 16 k-points): from 19 s (bands at 23 k-points) to 81 s (bands at 125 k-points) on 16 vCPUs (AMD EPYC), summing to 2.4 min.", "r²SCAN+SOC single point with band energies, 2 runs (34 atoms, 16 k-points): 2.1 min (bands at 217 k-points) and 5.2 min (bands at 216 k-points) on 16 vCPUs (Intel Xeon).", "BoltzTraP2, band interpolation and Boltzmann transport, 3 runs (34 atoms, 15 bands): from 21 s to 27 s (both of those: 567 irreducible k-points) on 4 vCPUs (AMD EPYC), summing to 71 s.", "Together these used 2.7 vCPU-hours."]}}